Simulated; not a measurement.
{"formula": "Fr2YbInI6", "space_group": "Fm-3m", "property": "electric field gradients and quadrupole couplings", "method": {"name": "r²SCAN+rVV10", "program": "dft", "known_error": "In our tests on 74 crystals, none a known magnet or with a U, 83 quadrupole couplings lay typically 10% from the measured ones, but small ones can be far off, and in four salts with nearly degenerate d orbitals Fe's Mössbauer splittings were mostly 1.6 to 3 times too large."}, "notes": ["The gradients are for atoms at rest. Vzz is the tensor's principal value of largest size. A coupling is the size of eQVzz/h, for the isotope's tabulated quadrupole moment Q (Stone, IAEA, INDC(NDS)-0833, 2021).", "Spin–orbit coupling is left out, which can move the gradients at and beside Yb, In and I. In our tests it moved some heavy elements' by next to nothing, and Bi's in Bi₂Se₃ by over half.", "We haven't compared a gradient at Fr with measurement, so the known error doesn't cover it.", "The remaining notes are on the crystal's structure and ground state.", "Nearly all the compounds of Fr from which the hull is built are copies of like elements' compounds, so a missing competing phase is likelier than usual.", "r²SCAN binds trivalent Yb too weakly, by about 0.6 eV for each Yb atom beyond its usual error, and divalent YbCl₂ by 0.4, in our tests against measurement. It also puts Yb's filled 4f levels too high, which narrows the gap of a compound of divalent Yb or closes it.", "r²SCAN+rVV10 can give a metal moments that are too large, or that the real one lacks, and can choose the wrong order."], "caution": "Some of these results are doubtful; see the notes after them.", "values": {"sites": {"Fr": {"Vzz_1e21_V_per_m2": -0.06, "asymmetry": 0.38}, "Yb": {"Vzz_1e21_V_per_m2": null}, "In": {"Vzz_1e21_V_per_m2": -0.05, "asymmetry": 0.72, "isotope": "115In", "quadrupole_coupling_size_MHz": 0.846, "highest_NQR_line_MHz": 0.135}, "I": {"Vzz_1e21_V_per_m2": 24.9, "asymmetry": 0.01, "Vzz_axis": "along ⟨100⟩ (along its bonds to In and Yb)", "isotope": "127I", "quadrupole_coupling_size_MHz": 415, "highest_NQR_line_MHz": 124}}}, "structure": {"cell": {"a": 12.285}, "sites": [["Fr", "8c", 0.25, 0.25, 0.25], ["Yb", "4a", 0, 0, 0], ["In", "4b", 0.5, 0.5, 0.5], ["I", "24e", 0.2458, 0, 0]], "relaxed_in": "r²SCAN+rVV10", "starting_structure": "a guess, made by putting other elements into another crystal's structure, with its cell estimated from like compounds, by learned potentials and a fit to DFT's volumes"}, "ground_state": {"method": "r²SCAN+rVV10", "program": "dft", "energy_above_hull_meV_per_atom": 26, "magnetic_order": "antiferromagnetic", "kind_of_order_is_decided_in_this_method": false}, "notes_on_the_results": {"notes": ["In 10²¹ V/m², Vzz comes out as −1.88 (asymmetry 0.45) at Yb. That isn't given as a value, since the f shell may be partly filled, and this calculation can't be relied on for which of its orbitals are filled.", "Among the atoms of I, Vzz lies along 3 different directions.", "At Fr and In, a coarser mesh of k-points may change the gradient by up to a quarter, or by 0.04 × 10²¹ V/m² where it is small.", "The gradients are those of the magnetic state, whose order, uneven filling of the orbitals or slight distortion can give a site a gradient or an asymmetry that the structure's symmetry forbids. Where it makes a site's atoms differ, the largest is given. Vzz runs from +24.1 to +24.9 at I. An NQR line leaves out the hyperfine field of that order, which would split it.", "The remaining notes are on the crystal's structure and ground state.", "The magnetic order is undecided, since the lowest states are too close to rank with confidence.", "A distortion to a lower symmetry shifts atoms by up to 0.01 Å, which is averaged out in the structure that is given.", "With an open 4f shell on Yb, the crystal may really have a gap: in our tests r²SCAN left none in NaYbS₂, to which HSE06 gave 2.2 eV."]}, "run_times": {"this_property": ["r²SCAN+rVV10 single point with electric field gradients (20 atoms, 216 k-points, spin-polarised): 15 min on 16 vCPUs (AMD EPYC).", "r²SCAN+rVV10 single point with electric field gradients (20 atoms, 96 k-points, spin-polarised): 45 min on 32 vCPUs (Intel Xeon).", "r²SCAN+rVV10 single point, with its SCF unconverged (20 atoms, 96 k-points, spin-polarised): 28 min on 16 vCPUs (Intel Xeon).", "r²SCAN+rVV10 single point (20 atoms, 96 k-points, spin-polarised): 65 min on 32 vCPUs (Intel Xeon).", "Together these used 70 vCPU-hours."]}}